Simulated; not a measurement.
{"formula": "VSe", "space_group": "P6_3/mmc", "property": "orbital make-up of the electronic states", "method": {"name": "r²SCAN, with Löwdin's projections of the states", "program": "our DFT code", "known_error": "In our tests on 61 crystals, our DFT code and VASP agreed within 0.05 eV on a centre and 1 point on a share nine times in ten, but another choice of orbitals often changes a share by 10 to 60% of itself, and typically moves a centre by 0.1 eV, or by 0.3 for an early metal's d and 0.7 for a metal's p."}, "notes": ["Our DFT code projects the states on free atoms' orbitals, made orthogonal by Löwdin's method, and our own script averages over energy, so counts and shares are approximate.", "A shell's centre is the mean energy of the middle 80% of its filled states, over all its element's atoms, and its marks are the means around their 10% and 90% points. Its count includes its share of the bonds, so a formally empty shell has one too.", "Energies are from the valence-band top, and states are counted down to −17 eV. A shell may have gaps between its marks, so its centre is a mean and needn't be a level. Weight in a distant band can pull a mark far out, and the centre too.", "The shares of the highest filled and the lowest empty state are means over any states that are degenerate with them. Those within 0.3 eV can differ, since a flatter band nearby can outweigh that state.", "The rest of the states lies in shells that aren't named, such as most elements' outer s, or in no orbital, as between the atoms. Most metals' empty p shells aren't projected on, so their neighbours' counts and shares take in part of that weight.", "These states are calculated without spin–orbit coupling, which would split Se 4p.", "The remaining notes are on the crystal's structure and ground state.", "A non-collinear magnetic order, of which none was calculated, may be lower.", "r²SCAN can choose the wrong magnetic order, or give one to a crystal that really has none."], "caution": "The crystal's structure or ground state is in some doubt; see the notes after the results.", "structure": {"cell": {"a": 3.75, "c": 6.048}, "sites": [["V", "2a", 0, 0, 0], ["Se", "2c", "1/3", "2/3", 0.25]], "relaxed_in": "r²SCAN", "starting_structure": "a measured one from the Crystallography Open Database"}, "values": {"filled_shells": {"V 3d": {"electrons_per_atom": 3.8, "centre_eV": -1.33, "lower_mark_eV": -4.3, "upper_mark_eV": -0.2}, "Se 4p": {"electrons_per_atom": 4.8, "centre_eV": -3.96, "lower_mark_eV": -5.7, "upper_mark_eV": -2.2}}, "shares_within_0.3_eV_of_the_valence_band_top_percent": {"V 3d": 84, "Se 4p": 14, "the rest": 2}, "shares_within_0.3_eV_of_the_conduction_band_bottom_percent": {"V 3d": 90, "Se 4p": 4, "the rest": 6}, "shares_of_the_highest_filled_state_percent": {"V 3d": 75, "Se 4p": 23, "the rest": 2}, "shares_of_the_lowest_empty_state_percent": {"V 3d": 93, "Se 4p": 3, "the rest": 5}}, "ground_state": {"method": "r²SCAN", "program": "our DFT code", "energy_above_hull_meV_per_atom": 0, "magnetic_order": "antiferromagnetic"}, "notes_on_the_results": {"notes": ["The remaining notes are on the crystal's structure and ground state.", "Its volume ends 11% larger than in the measured structure from which it began, which is beyond the usual error.", "In its magnetic order, a distortion strains the crystal by up to 0.9% and shifts atoms by up to 0.08 Å, which is averaged out in the structure that is given.", "Without a U, the gap in r²SCAN of a compound with moments on an open d shell can be several times too narrow."]}, "run_times": {"this_property": ["Our DFT code, r²SCAN single point with density of states (16 atoms, 4×4×4 k-mesh, 648-point k-mesh for the density of states, spin-polarised): 46 s on 16 vCPUs (AMD EPYC)."]}}